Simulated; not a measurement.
{"series": "Wet etching by H₃PO₄, with 2 further water molecules: Si(OH)₃ bound to N", "what_changes": "the group that leaves", "about": "These values are gathered from the members' own records, and the series may have further members that aren't given here. A pair of members is compared in the methods that have both. The methods disagree on it if two put it in opposite orders, each by more than any stated margin, and it's otherwise too close to tell if one is within that margin. Signs are counted likewise. A percentage is null where the mean size is within the margin. Agreement between methods doesn't show that they're right.", "quantities": [{"quantity": "the free-energy barrier at 25 °C, in kJ/mol, as the largest rise from the separate reactants, their complex or an intermediate", "methods_and_checks": ["Each cluster is a free molecule, whose name gives the bond that breaks after a dash, or as atoms 1 and 2 of its SMILES, and one step's rate isn't a film's etch rate. The functionals' values are def2-TZVPD single points by PySCF 2.15.1, in SMD water unless another continuum is named, on B3LYP-D4's structures, which a learned potential proposed, and with B3LYP-D4's vibrations. Any CCSD(T) is Psi4 1.11's DLPNO, with MP2's correction to the basis limit and ωB97M-V's solvation. The separate reactants are the cluster alone, and the etchant with its waters, each at 1 mol/L but for water, which is pure. Every method's barrier is along the path whose top is the lowest found by ωB97M-V, though it may start from a minimum beside that path, and every method's highest free energy is on that same path, which needn't be the lowest by the other methods. These calculations missed their check against measurements. ωB97M-V's barriers are 13 kJ/mol (17%) off on average for molecules in water, and order 49 of 53 clearly different pairs rightly, but its differences are about as far off as the measured ones are large. Against films' etch rates it's 27 kJ/mol (30%) off for Si, Ge and their compounds, and 44 (54%) too low for metals' oxides. It orders only 24 of 35 clear pairs of films rightly, and wrongly makes nitride faster than silica in dilute HF, and Ge slower than Si in H₂O₂."], "members": [{"member": "Si(OH)₃–NH₂", "note": "Associative.", "ωB97M-V": 29.2, "PBE0-D3(BJ)": 27.2, "r²SCAN-D4": 27.1, "LC-ωPBE-D3(BJ)": 31.6, "ωB97M-V in C-PCM": 25.1}, {"member": "Si(OH)₃–NHSiH₃", "note": "Associative.", "ωB97M-V": 41.2, "PBE0-D3(BJ)": 38.8, "r²SCAN-D4": 33.9, "LC-ωPBE-D3(BJ)": 42.6, "ωB97M-V in C-PCM": 40.9}], "agreement": {"margin": 4.0, "all methods": {"on_each_member's_sign": {"agree": 2, "disagree": 0}, "on_each_pair's_order": {"agree": 1, "disagree": 0}}, "PBE0-D3(BJ) against ωB97M-V": {"on_each_member's_sign": {"agree": 2, "disagree": 0}, "on_each_pair's_order": {"agree": 1, "disagree": 0}, "mean_difference": -2.2, "mean_absolute_difference_as_percent_of_the_mean_size": 6.3, "mean_absolute_difference_in_changes_between_members_as_percent_of_their_mean_size": 3.3}, "r²SCAN-D4 against ωB97M-V": {"on_each_member's_sign": {"agree": 2, "disagree": 0}, "on_each_pair's_order": {"agree": 1, "disagree": 0}, "mean_difference": -4.7, "mean_absolute_difference_as_percent_of_the_mean_size": 13.4, "mean_absolute_difference_in_changes_between_members_as_percent_of_their_mean_size": 43.3}, "LC-ωPBE-D3(BJ) against ωB97M-V": {"on_each_member's_sign": {"agree": 2, "disagree": 0}, "on_each_pair's_order": {"agree": 1, "disagree": 0}, "mean_difference": 1.9, "mean_absolute_difference_as_percent_of_the_mean_size": 5.4, "mean_absolute_difference_in_changes_between_members_as_percent_of_their_mean_size": 8.3}, "ωB97M-V in C-PCM against ωB97M-V": {"on_each_member's_sign": {"agree": 2, "disagree": 0}, "on_each_pair's_order": {"agree": 1, "disagree": 0}, "mean_difference": -2.2, "mean_absolute_difference_as_percent_of_the_mean_size": 6.3, "mean_absolute_difference_in_changes_between_members_as_percent_of_their_mean_size": 31.7}}}, {"quantity": "the path's highest free energy above the separate reactants at 25 °C, in kJ/mol", "methods_and_checks": ["Each cluster is a free molecule, whose name gives the bond that breaks after a dash, or as atoms 1 and 2 of its SMILES, and one step's rate isn't a film's etch rate. The functionals' values are def2-TZVPD single points by PySCF 2.15.1, in SMD water unless another continuum is named, on B3LYP-D4's structures, which a learned potential proposed, and with B3LYP-D4's vibrations. Any CCSD(T) is Psi4 1.11's DLPNO, with MP2's correction to the basis limit and ωB97M-V's solvation. The separate reactants are the cluster alone, and the etchant with its waters, each at 1 mol/L but for water, which is pure. Every method's barrier is along the path whose top is the lowest found by ωB97M-V, though it may start from a minimum beside that path, and every method's highest free energy is on that same path, which needn't be the lowest by the other methods. These calculations missed their check against measurements. ωB97M-V's barriers are 13 kJ/mol (17%) off on average for molecules in water, and order 49 of 53 clearly different pairs rightly, but its differences are about as far off as the measured ones are large. Against films' etch rates it's 27 kJ/mol (30%) off for Si, Ge and their compounds, and 44 (54%) too low for metals' oxides. It orders only 24 of 35 clear pairs of films rightly, and wrongly makes nitride faster than silica in dilute HF, and Ge slower than Si in H₂O₂."], "members": [{"member": "Si(OH)₃–NH₂", "ωB97M-V": 1.0, "PBE0-D3(BJ)": -2.9, "r²SCAN-D4": -9.5, "LC-ωPBE-D3(BJ)": 2.2, "ωB97M-V in C-PCM": 0.2}, {"member": "Si(OH)₃–NHSiH₃", "ωB97M-V": 41.2, "PBE0-D3(BJ)": 38.8, "r²SCAN-D4": 33.9, "LC-ωPBE-D3(BJ)": 42.6, "ωB97M-V in C-PCM": 40.9}], "agreement": {"margin": 4.0, "all methods": {"on_each_member's_sign": {"agree": 1, "disagree": 0, "too_close_to_tell": 1}, "on_each_pair's_order": {"agree": 1, "disagree": 0}}, "PBE0-D3(BJ) against ωB97M-V": {"on_each_member's_sign": {"agree": 1, "disagree": 0, "too_close_to_tell": 1}, "on_each_pair's_order": {"agree": 1, "disagree": 0}, "mean_difference": -3.15, "mean_absolute_difference_as_percent_of_the_mean_size": 14.9, "mean_absolute_difference_in_changes_between_members_as_percent_of_their_mean_size": 3.7}, "r²SCAN-D4 against ωB97M-V": {"on_each_member's_sign": {"agree": 1, "disagree": 0, "too_close_to_tell": 1}, "on_each_pair's_order": {"agree": 1, "disagree": 0}, "mean_difference": -8.9, "mean_absolute_difference_as_percent_of_the_mean_size": 42.2, "mean_absolute_difference_in_changes_between_members_as_percent_of_their_mean_size": 8.0}, "LC-ωPBE-D3(BJ) against ωB97M-V": {"on_each_member's_sign": {"agree": 1, "disagree": 0, "too_close_to_tell": 1}, "on_each_pair's_order": {"agree": 1, "disagree": 0}, "mean_difference": 1.3, "mean_absolute_difference_as_percent_of_the_mean_size": 6.2, "mean_absolute_difference_in_changes_between_members_as_percent_of_their_mean_size": 0.5}, "ωB97M-V in C-PCM against ωB97M-V": {"on_each_member's_sign": {"agree": 1, "disagree": 0, "too_close_to_tell": 1}, "on_each_pair's_order": {"agree": 1, "disagree": 0}, "mean_difference": -0.55, "mean_absolute_difference_as_percent_of_the_mean_size": 2.6, "mean_absolute_difference_in_changes_between_members_as_percent_of_their_mean_size": 1.2}}}, {"quantity": "the free energy of the whole reaction with the neutral reagent, between separate molecules with no explicit water at 25 °C, in kJ/mol", "methods_and_checks": ["Each cluster is a free molecule, whose name gives the bond that breaks after a dash, or as atoms 1 and 2 of its SMILES, and one step's rate isn't a film's etch rate. The functionals' values are def2-TZVPD single points by PySCF 2.15.1, in SMD water unless another continuum is named, on B3LYP-D4's structures, which a learned potential proposed, and with B3LYP-D4's vibrations. Any CCSD(T) is Psi4 1.11's DLPNO, with MP2's correction to the basis limit and ωB97M-V's solvation. The separate reactants are the cluster alone, and the etchant with its waters, each at 1 mol/L but for water, which is pure.", "Against eight measured equilibria, ωB97M-V's net reactions are 28 kJ/mol (109%) too favourable for the four in which HF replaces a borate's OH, and 6 (47%) off on average for the rest."], "members": [{"member": "Si(OH)₃–NH₂", "ωB97M-V": -37.0, "PBE0-D3(BJ)": -35.3, "r²SCAN-D4": -38.9, "LC-ωPBE-D3(BJ)": -35.6, "CCSD(T)": -39.1, "ωB97M-V in C-PCM": -44.4}, {"member": "Si(OH)₃–NHSiH₃", "ωB97M-V": -30.0, "PBE0-D3(BJ)": -28.2, "r²SCAN-D4": -32.0, "LC-ωPBE-D3(BJ)": -28.0, "CCSD(T)": -30.6, "ωB97M-V in C-PCM": -35.9}], "agreement": {"margin": 4.0, "all methods": {"on_each_member's_sign": {"agree": 2, "disagree": 0}, "on_each_pair's_order": {"agree": 1, "disagree": 0}}, "PBE0-D3(BJ) against ωB97M-V": {"on_each_member's_sign": {"agree": 2, "disagree": 0}, "on_each_pair's_order": {"agree": 1, "disagree": 0}, "mean_difference": 1.75, "mean_absolute_difference_as_percent_of_the_mean_size": 5.2, "mean_absolute_difference_in_changes_between_members_as_percent_of_their_mean_size": 1.4}, "r²SCAN-D4 against ωB97M-V": {"on_each_member's_sign": {"agree": 2, "disagree": 0}, "on_each_pair's_order": {"agree": 1, "disagree": 0}, "mean_difference": -1.95, "mean_absolute_difference_as_percent_of_the_mean_size": 5.8, "mean_absolute_difference_in_changes_between_members_as_percent_of_their_mean_size": 1.4}, "LC-ωPBE-D3(BJ) against ωB97M-V": {"on_each_member's_sign": {"agree": 2, "disagree": 0}, "on_each_pair's_order": {"agree": 1, "disagree": 0}, "mean_difference": 1.7, "mean_absolute_difference_as_percent_of_the_mean_size": 5.1, "mean_absolute_difference_in_changes_between_members_as_percent_of_their_mean_size": 8.6}, "CCSD(T) against ωB97M-V": {"on_each_member's_sign": {"agree": 2, "disagree": 0}, "on_each_pair's_order": {"agree": 1, "disagree": 0}, "mean_difference": -1.35, "mean_absolute_difference_as_percent_of_the_mean_size": 4.0, "mean_absolute_difference_in_changes_between_members_as_percent_of_their_mean_size": 21.4}, "ωB97M-V in C-PCM against ωB97M-V": {"on_each_member's_sign": {"agree": 2, "disagree": 0}, "on_each_pair's_order": {"agree": 1, "disagree": 0}, "mean_difference": -6.65, "mean_absolute_difference_as_percent_of_the_mean_size": 19.9, "mean_absolute_difference_in_changes_between_members_as_percent_of_their_mean_size": 21.4}}}]}